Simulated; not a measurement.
{"formula": "BaCu2SiSe3S", "space_group": "P1", "property": "Raman spectrum", "method": {"name": "harmonic modes at Γ, from force constants by displacements in r²SCAN+rVV10, and Born charges and Raman tensors by perturbation theory in r²SCAN, with Placzek's formula for a powder's areas at 532 nm and 300 K, off resonance", "program": "The DFT code, with our own scripts for the modes, their symmetries and their areas", "known_error": "In our tests on 40 insulators, half of 110 measured Raman lines were met within 1.4%, and nine in ten within 7%; the line of largest area was the one that is measured strongest in 8 of 10 crystals (whose spectra we took from memory), and no efficiency was set against a measured one."}, "notes": ["Strongest means of largest area. Widths aren't calculated, and a narrow line may stand taller.", "Only a few kinds of bond are examined in naming a mode's motion, so it may also stretch others.", "Copper's filled 3d levels lie too high in r²SCAN, which often makes the gap far too narrow, so the electrons' response may be several times too large.", "Stability away from Γ wasn't calculated.", "The remaining notes are on the crystal's structure and ground state.", "r²SCAN+rVV10 puts Cu's and Ag's filled d levels too high, so such a compound's gap is typically 0.6 to 1.1 eV too narrow, and can close."], "caution": "Some of these results are doubtful; see the notes after them.", "values": {"lines_allowed_by_symmetry": 21, "strongest_line_cm-1": 263, "strongest_line_percent_of_area": 26, "strongest_line_efficiency_1e-9_per_cm_per_sr": 1200, "total_efficiency_1e-9_per_cm_per_sr": 4700, "lines": [{"frequency_cm-1": 20, "symmetry": "A", "area_percent_of_strongest": null, "kinetic_energy_and_motion": "Cu 68%, Se 19%"}, {"frequency_cm-1": 35, "symmetry": "A", "area_percent_of_strongest": null, "kinetic_energy_and_motion": "Ba 46%, Se 27%, Cu 24%"}, {"frequency_cm-1": 61, "symmetry": "A", "area_percent_of_strongest": 28, "kinetic_energy_and_motion": "Cu 62%, Se 20%, Ba 16%"}, {"frequency_cm-1": 67, "symmetry": "A", "area_percent_of_strongest": 23, "kinetic_energy_and_motion": "Cu 63%, Se 19%"}, {"frequency_cm-1": 71, "symmetry": "A", "area_percent_of_strongest": 23, "kinetic_energy_and_motion": "Cu 78%"}, {"frequency_cm-1": 95, "symmetry": "A", "area_percent_of_strongest": 4, "kinetic_energy_and_motion": "Ba 37%, Cu 35%, Se 19%"}, {"frequency_cm-1": 111, "symmetry": "A", "area_percent_of_strongest": 2, "kinetic_energy_and_motion": "Se 76%, Ba 21%"}, {"frequency_cm-1": 121, "symmetry": "A", "area_percent_of_strongest": 4, "kinetic_energy_and_motion": "Se 48%, Ba 29%"}, {"frequency_cm-1": 121, "symmetry": "A", "area_percent_of_strongest": 7, "kinetic_energy_and_motion": "Cu 38%, Se 27%, Ba 23%"}, {"frequency_cm-1": 129, "symmetry": "A", "area_percent_of_strongest": 7, "kinetic_energy_and_motion": "Se 70%"}, {"frequency_cm-1": 150, "symmetry": "A", "area_percent_of_strongest": 9, "kinetic_energy_and_motion": "Se 69%"}, {"frequency_cm-1": 167, "symmetry": "A", "area_percent_of_strongest": 7, "kinetic_energy_and_motion": "Se 58%, S 16%"}, {"frequency_cm-1": 182, "symmetry": "A", "area_percent_of_strongest": 11, "kinetic_energy_and_motion": "Se 75%"}, {"frequency_cm-1": 196, "symmetry": "A", "area_percent_of_strongest": 8, "kinetic_energy_and_motion": "S 53%, Se 32%"}, {"frequency_cm-1": 206, "symmetry": "A", "area_percent_of_strongest": 27, "kinetic_energy_and_motion": "Se 66%, S 22%"}, {"frequency_cm-1": 242, "symmetry": "A", "area_percent_of_strongest": 90, "kinetic_energy_and_motion": "Se 45%, Cu 29%, S 20%"}, {"frequency_cm-1": 263, "symmetry": "A", "area_percent_of_strongest": 100, "kinetic_energy_and_motion": "Se 48%, Cu 27%, S 19%"}, {"frequency_cm-1": 289, "symmetry": "A", "area_percent_of_strongest": 19, "kinetic_energy_and_motion": "S 59%, Cu 30%; stretches Cu–S"}, {"frequency_cm-1": 393, "symmetry": "A", "area_percent_of_strongest": 5, "kinetic_energy_and_motion": "Si 82%, Se 18%"}, {"frequency_cm-1": 404, "symmetry": "A", "area_percent_of_strongest": 8, "kinetic_energy_and_motion": "Si 82%, Se 18%"}, {"frequency_cm-1": 501, "symmetry": "A", "area_percent_of_strongest": 4, "kinetic_energy_and_motion": "Si 59%, S 40%; stretches Si–S"}], "optical_modes_by_where_symmetry_allows_them": {"Raman and infrared": "21A"}, "mean_electronic_permittivity": 6.39}, "structure": {"cell": {"a": 6.351, "b": 6.191, "c": 6.464, "alpha": 78.85, "beta": 61.42, "gamma": 59.36}, "sites": [["Ba", "1a", 0, 0, 0], ["Cu", "1a", 0.4793, 0.2939, 0.5899], ["Cu", "1a", 0.3563, 0.7607, 0.3966], ["Si", "1a", -0.0136, 0.5081, 0.516], ["Se", "1a", 0.3698, 0.4806, 0.1876], ["Se", "1a", 0.5993, 0.852, 0.513], ["Se", "1a", 0.9336, 0.1719, 0.5038], ["S", "1a", 0.0267, 0.5196, 0.8213]], "relaxed_in": "r²SCAN+rVV10", "starting_structure": "a calculated one from the Open Quantum Materials Database"}, "ground_state": {"method": "r²SCAN+rVV10", "program": "dft", "energy_above_hull_meV_per_atom": 51, "magnetic_order": "none"}, "notes_on_the_results": {"notes": ["Its lines under 50 cm⁻¹ aren't counted among the strongest, in the shares or in the efficiencies. They lie close to the laser's own line, and their areas go nearly as the inverse square of an unsure frequency. As calculated, and in percent of the strongest line above 50 cm⁻¹, those areas are 240 at 20 and 21 at 35 cm⁻¹.", "The line at 242 cm⁻¹ is 90% as strong as the strongest, so a small error could make them change places.", "In the vibration at 263 cm⁻¹, with the largest move of an atom taken as 0.1 Å, the first-order changes of length include +0.03 Å for Si–S (2.13 Å long), −0.05 Å for Cu–S (2.25 Å long), +0.05 to +0.08 Å for Si–Se (2.29 to 2.30 Å long), −0.14 to +0.12 Å for Cu–Se (2.33 to 2.52 Å long, and changing most at 2.33), +0.02 Å for Cu–Cu (2.79 Å long), −0.04 to −0.01 Å for Ba–S (3.26 to 3.29 Å long, and changing most at 3.29) and −0.04 to +0.01 Å for Ba–Se (3.29 to 3.39 Å long, and changing most at 3.31).", "For the three strongest lines above 50 cm⁻¹, the sites with at least 15% of the kinetic energy are: Se2 (27%), Cu2 (26%) and S (19%) in the A line at 263 cm⁻¹; Cu2 (28%), S (20%) and Se3 (20%) in the A line at 242 cm⁻¹; Cu1 (31%), Cu2 (31%) and Ba (16%) in the A line at 61 cm⁻¹. An element's sites are numbered in the structure's order.", "With a least direct gap of only 1.37 eV in r²SCAN+rVV10, the Raman strengths are rough, and in our test a gap of 1.2 eV gave ZnO the wrong strongest line. They grow fast as a gap narrows, so any error in the gap shows in them, and a laser of 2.33 eV that is near the real gap, or above it, gives other strengths, by resonance.", "Polar modes are given at their transverse frequencies, with only the Raman area that is scattered within about 15 cm⁻¹ of those. Their longitudinal and oblique waves scatter at other frequencies, up to 518 cm⁻¹, and are left out of the lines, the total and the shares.", "The remaining notes are on the crystal's structure and ground state.", "The crystal's relaxation moved far from the starting structure."]}, "run_times": {"this_property": ["r²SCAN+rVV10 finite-difference Γ-point phonons with their ground state (8 atoms, 5×5×5 k-mesh): 4.4 min on 16 vCPUs (Intel Xeon).", "r²SCAN DFPT permittivity and Born charges with their ground state (8 atoms, 5×5×5 k-mesh, further k-points of its own for the field's response): 53 s on 16 vCPUs (AMD EPYC).", "r²SCAN DFPT Raman tensors and χ⁽²⁾ with their ground state (8 atoms, 4×4×4 k-mesh, 6×6×6 k-mesh for the density and further k-points of its own for the field's response): 3.2 min on 16 vCPUs (AMD EPYC).", "Together these used 2.3 vCPU-hours."]}}